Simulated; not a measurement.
{"formula": "Ba3SrO4", "space_group": "Cmmm", "property": "point defect", "of": {"defect": "Sr on Ba's site", "site": ["Ba", "4f", 0.25, 0.25, 0.5]}, "method": {"name": "r²SCAN supercell at one k-point, searched from several starting structures in PBEsol, corrected for its size, and set against HSE06's band edges", "program": "VASP 6.6.1, with our DFT code for the band edges and the permittivity, and pydefect 0.10.1 for the correction", "known_error": "This sort of defect wasn't checked systematically, but donors' levels deeper than 0.1 eV were 0.4 eV from measured ones on average, and anion vacancies' 0.6 eV, and localised holes were up to 0.8 eV too deep; formation energies were 0.5 eV off for Schottky and Frenkel pairs, nearly all in halides, and a like calculation of neutral oxygen vacancies was 0.8 eV off."}, "notes": ["The remaining notes are on the crystal's structure and ground state.", "The gap in r²SCAN is typically 20 to 30% too narrow, by our tests."], "caution": "Some of these results are doubtful; see the notes after them.", "structure": {"cell": {"a": 7.719, "b": 10.903, "c": 3.853}, "sites": [["Ba", "2a", 0, 0, 0], ["Ba", "4f", 0.25, 0.25, 0.5], ["Sr", "2b", 0.5, 0, 0], ["O", "4h", 0.2595, 0, 0.5], ["O", "4i", 0, 0.2559, 0]], "relaxed_in": "r²SCAN", "starting_structure": "a calculated one from the Alexandria database"}, "values": {"host_band_gap_eV": 3.4, "stable_charges": [1, 0], "transition_levels": [{"charges": "+1/0", "above_valence_band_eV": 0.05, "below_conduction_band_eV": 3.35}], "formation_energy_with_fermi_level_at_valence_band_top_eV": {"+2": 0.11, "+1": -0.2, "0": -0.15}, "formation_energy_with_fermi_level_in_mid_gap_eV": -0.15, "growth_for_these_energies": {"favours_the_defect": "most", "chemical_potentials_from_elements_at_0_K_eV": {"Sr": -0.43, "Ba": 0.0}, "in_equilibrium_with": ["the phases into which the crystal would decompose, in its place", "solid BaO from the Materials Project", "solid SrO from the Materials Project"]}, "unpaired_electrons": {"+1": 1, "0": 0}}, "ground_state": {"method": "r²SCAN", "program": "our DFT code", "energy_above_hull_meV_per_atom": 24, "magnetic_order": "none"}, "notes_on_the_results": {"notes": ["Its formation energy is below zero at every Fermi level, so either the crystal takes up this defect in bulk, or a competing phase that would limit it isn't listed.", "Charges from +2 to −2 were calculated, in a supercell of 48 atoms whose images lie 10.2 Å apart. There, at one mean-value k-point, away from Γ, VASP relaxed 17 defect structures with PBEsol, and then, with r²SCAN, the best at each charge that the defect held. A relaxation stops, often at its first step in the second functional, once it is predicted to gain under 4 meV more in the first or 8 meV in the second, and that gain is counted. One that runs out of steps may have up to 50 meV left. The size correction (after Kumagai and Oba) uses a static permittivity of 49 to 64 by axis. Of two sites it is on the one that is lowest at a charge of 0, by 0.18 eV in PBEsol. Its other charges were started only there, and on another site its levels may differ.", "Aligned by the mean electrostatic potential, HSE06's valence-band top lies 0.73 eV below r²SCAN's, and its conduction-band bottom 0.31 eV above r²SCAN's, whose gap is 2.36 eV with the supercell's settings. Unless it is said below, a deep level stays put while those edges move, so its depth changes by that edge's shift.", "At the level (+1/0) the hole is localised on a single O (one with 3 Ba and 3 Sr neighbours), though it is at the point of spreading. Its energy is taken from the orbital that it empties, in the distorted cell with that orbital filled, since r²SCAN would spread it out, and moves with the valence-band top from r²SCAN to HSE06.", "At a charge of 0, it has 6 O at 2.61 to 2.64 Å, where Ba had 6 O at 2.73 Å. At a charge of +1 the defect has the localised hole. 72% of its orbital is on one O, with 9% on another O, 5.3 Å away. The first O's 3 bonds to Sr, of 2.65 Å, lengthen by between 0.02 and 0.21 Å, and its 3 bonds to Ba, of 2.76 to 2.81 Å, change by between −0.02 and +0.22 Å.", "At a charge of +2 it or the atoms near it can rearrange, but the best such structure that was found misses being stable by 0.31 eV where it comes nearest: it has 6 O at 2.41 to 2.76 Å, where Ba had 6 O at 2.73 Å, and lies 0.4 Å off the site, and one O atom has moved 1.3 Å off its site, and two O have formed a bond of 1.53 Å.", "These energies put the crystal 24 meV per atom above its competing phases of other formulas, which is within the functional's error, so it is taken as level with them, which narrows the chemical potentials' range or fixes them.", "These further numbers aren't settled. The distortion that traps the hole costs 1.10 eV, so that its light would peak at 2.25 eV.", "O₂ is taken as no richer than at 1000 K and 1 bar, and all else is at 0 K. With the Fermi level less than 0.20 eV above the valence-band top its energy is below zero, so it would form until it had pushed the Fermi level back.", "The level (+1/0) lies so near the valence-band top that the charge +1 may not be stable. An electron that might trap itself beside it wasn't sought. Only the nearest neighbours are listed, so longer bonds may be left out. HSE06 often makes so wide a gap too narrow, by a few tenths of an eV or, in the widest, by over 2 eV, so levels may lie further from one edge or both than is given, and one just inside the true gap may be missed. The edges' error also passes into the formation energies of charged states, and of those with a shallow or localised carrier."]}, "run_times": {"this_property": ["Our DFT code, r²SCAN single point (8 atoms, 54 k-points): 5 s on 4 vCPUs (AMD EPYC).", "Our DFT code, HSE06 single point with band energies (8 atoms, 54 k-points, bands at 1 k-point): 27 s on 16 vCPUs (AMD EPYC).", "Our DFT code, r²SCAN single point with band energies (8 atoms, 128 k-points, bands at 4 k-points): 7 s on 4 vCPUs (AMD EPYC).", "Our DFT code, r²SCAN DFPT Γ-point phonons, permittivity and Born charges with their ground state (8 atoms, 96 k-points, further k-points of its own for the field's response): 20 s on 16 vCPUs (AMD EPYC).", "pydefect, finite-size charge corrections, 17 runs: 2 to 4 s each on 4 vCPUs (AMD EPYC), summing to 40 s.", "Its runs, timed or not, include those on the perfect crystal, and any on an element, but not those behind its hull of competing phases."]}}